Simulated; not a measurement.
{"formula": "La2MgPtO6", "space_group": "P2_1/c", "property": "point defect", "of": {"defect": "interstitial O"}, "method": {"name": "HSE06 supercell at one k-point, with the atoms held where r²SCAN left them after a search in PBEsol, and corrected for its size", "program": "VASP 6.6.1, with our DFT code for the band gap and the permittivities, and pydefect 0.10.1 for the correction", "known_error": "This sort of defect wasn't checked systematically, but donors' levels deeper than 0.1 eV were 0.3 eV from measured ones on average, and anion vacancies' 0.5 eV."}, "notes": ["Charges from 0 to −2 were calculated, in a supercell of 80 atoms whose images lie 11.2 Å apart. There, at one mean-value k-point, away from Γ, VASP relaxed nine defect structures with PBEsol, and then, with r²SCAN, the best at each charge that the defect held. A relaxation stops, often at its first step in the second functional, once it is predicted to gain under 4 meV more in the first or 8 meV in the second, and that gain is counted. One that runs out of steps may have up to 50 meV left. The size correction (after Kumagai and Oba) uses a static permittivity of 18.6 to 19.2 by axis.", "Only its likeliest places were calculated, so a lower one may have been missed. Only the nearest neighbours are listed, so longer bonds may be left out.", "In such a compound of Pt, HSE06's gap may be too wide as well as too narrow, and the levels' depths err with it.", "The remaining notes are on the crystal's structure and ground state.", "In our tests on compounds of Rh, Ir, Pd, Pt or Au with oxygen or a halogen, the gap in r²SCAN was typically 30 to 50% narrower than HSE06's, which may itself be too wide."], "caution": "Some of these results are doubtful; see the notes after them.", "values": {"host_band_gap_eV": 3.9, "stable_charges": [0, -2], "further_charges_may_be_stable": true, "transition_levels": [{"charges": "0/-2", "above_valence_band_eV": 2.32, "below_conduction_band_eV": 1.58}]}, "structure": {"cell": {"a": 5.589, "b": 5.642, "c": 9.692, "beta": 125.23}, "sites": [["La", "4e", 0.2589, 0.0414, 0.7498], ["Mg", "2a", 0, 0, 0], ["Pt", "2d", 0.5, 0, 0.5], ["O", "4e", 0.1695, 0.0187, 0.2519], ["O", "4e", 0.2567, 0.7087, 0.0443], ["O", "4e", 0.3372, 0.2129, 0.0446]], "relaxed_in": "r²SCAN", "starting_structure": "a calculated one from the Open Quantum Materials Database"}, "ground_state": {"method": "r²SCAN", "program": "our DFT code", "energy_above_hull_meV_per_atom": 0, "magnetic_order": "none"}, "notes_on_the_results": {"notes": ["VASP then ran HSE06 on three of the defect's structures and on the perfect cell, with the atoms held. Those are the states that were stable in r²SCAN or might become so, and the hybrid hasn't tested any other charge. The valence-band top is the perfect cell's highest level, moved by r²SCAN's step from its k-point to the true top, and the gap of 3.9 eV is HSE06's by our DFT code. These values leave out spin–orbit coupling, which narrows the ground state's gap by 0.09 eV.", "As the Fermi level rises through the gap, the defect's charge goes from 0 to −2. (0/−2) lies 2.32 eV above the valence-band top and 1.58 eV below the conduction-band bottom. It takes more than one electron at once (negative U), and there the charge −1 lies 0.29 eV higher. No positive state was found to be stable in the gap.", "Counting from the valence-band top, the study from r²SCAN's energies, in the same gap, has (0/−2) at 2.19 eV.", "At a charge of −2, it has 1 Pt at 2.01 Å, 1 Mg at 2.15 Å, 2 La at 2.25 to 2.47 Å and 3 O at 2.35 to 2.43 Å, and one O atom has moved 1.3 Å away from it. At a charge of 0, it has 1 O at 1.47 Å.", "At a charge of 0, HSE06 leaves a force of 1.3 eV/Å, net of any in the perfect cell, on an atom, so that state might gain up to some tenths of an eV by relaxing.", "No run was made at a positive charge, since the search stops where PBEsol shows no level of the defect's own for more holes, so such a state isn't ruled out."]}, "run_times": {"this_property": ["Our DFT code, r²SCAN single point (20 atoms, 36 k-points): 13 s on 4 vCPUs (AMD EPYC).", "Our DFT code, HSE06 single point with band energies (20 atoms, 32 k-points, bands at 1 k-point): 1.9 min on 16 vCPUs (AMD EPYC).", "Our DFT code, r²SCAN single point with band energies (20 atoms, 72 k-points, bands at 4 k-points): 22 s on 4 vCPUs (AMD EPYC).", "Our DFT code, r²SCAN DFPT Γ-point phonons, permittivity and Born charges with their ground state (20 atoms, 75 k-points, further k-points of its own for the field's response): 63 s on 16 vCPUs (AMD EPYC).", "pydefect, finite-size charge corrections, 8 runs: 2 to 3 s each on 4 vCPUs (Intel Xeon), summing to 17 s.", "Its runs, timed or not, include those on the perfect crystal, and the semilocal search for the defect's structures."]}}